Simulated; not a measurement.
{"formula": "Cs2PaSe3", "space_group": "C2/m", "property": "electric field gradients and quadrupole couplings", "method": {"name": "r²SCAN+rVV10", "program": "dft", "known_error": "In our tests on 74 crystals, none a known magnet or with a U, 83 quadrupole couplings lay typically 10% from the measured ones, but small ones can be far off, and in four salts with nearly degenerate d orbitals Fe's Mössbauer splittings were mostly 1.6 to 3 times too large."}, "notes": ["The gradients are for atoms at rest. Vzz is the tensor's principal value of largest size. A coupling is the size of eQVzz/h, for the isotope's tabulated quadrupole moment Q (Stone, IAEA, INDC(NDS)-0833, 2021). A site's number counts its element's sites in the structure's order.", "Spin–orbit coupling is left out, which can move the gradients at and beside Pa. In our tests it moved some heavy elements' by next to nothing, and Bi's in Bi₂Se₃ by over half.", "The gradients are those of the magnetic state, whose order, uneven filling of the orbitals or slight distortion can give a site a gradient or an asymmetry that the structure's symmetry forbids. Where it makes a site's atoms differ, the largest is given. An NQR line leaves out the hyperfine field of that order, which would split it.", "The remaining notes are on the crystal's structure and ground state.", "Few compounds of Pa have been made, so a missing competing phase is likelier than usual.", "A partly filled 5f shell has several states in r²SCAN, and a calculation can end in one that is up to 0.1 eV per atom above the lowest, with another gap and another ranking of the magnetic orders.", "r²SCAN puts the filled 5f levels of protactinium too high and the empty ones too low, so the real gap may be much wider than r²SCAN's.", "With spin–orbit coupling a gap in r²SCAN+rVV10 is usually too narrow, so it needn't be nearer the real one than the gap without.", "r²SCAN+rVV10 can choose the wrong magnetic order, or give one to a crystal that really has none."], "caution": "Some of these results are doubtful; see the notes after them.", "values": {"sites": {"Cs1": {"Vzz_1e21_V_per_m2": -15.7, "asymmetry": 0.42, "Vzz_axis": "at 18° to its shortest bond (to Se)", "isotope": "133Cs", "quadrupole_coupling_size_MHz": 1.3, "highest_NQR_line_MHz": 0.274}, "Cs2": {"Vzz_1e21_V_per_m2": 9.72, "asymmetry": 0.23, "Vzz_axis": "at 64° to its shortest bond (to Se)", "isotope": "133Cs", "quadrupole_coupling_size_MHz": 0.806, "highest_NQR_line_MHz": 0.172}, "Cs3": {"Vzz_1e21_V_per_m2": -12.4, "asymmetry": 0.17, "Vzz_axis": "at 38° to its shortest bond (to Se)", "isotope": "133Cs", "quadrupole_coupling_size_MHz": 1.03, "highest_NQR_line_MHz": 0.22}, "Pa": {"Vzz_1e21_V_per_m2": null}, "Se1": {"Vzz_1e21_V_per_m2": -2.38, "asymmetry": 0.84}, "Se2": {"Vzz_1e21_V_per_m2": -2.34, "asymmetry": 0.31}}}, "structure": {"cell": {"a": 7.839, "b": 13.499, "c": 8.709, "beta": 107.58}, "sites": [["Cs", "2a", 0, 0, 0], ["Cs", "2d", 0, 0.5, 0.5], ["Cs", "4g", 0, 0.3527, 0], ["Pa", "4h", 0, 0.1682, 0.5], ["Se", "4i", 0.1763, 0, 0.6899], ["Se", "8j", 0.2363, 0.1955, 0.3015]], "relaxed_in": "r²SCAN+rVV10", "starting_structure": "a guess, made by putting other elements into another crystal's structure, and relaxing or resizing it with learned potentials"}, "ground_state": {"method": "r²SCAN+rVV10", "program": "dft", "energy_above_hull_meV_per_atom": 0, "magnetic_order": "antiferromagnetic"}, "notes_on_the_results": {"notes": ["In 10²¹ V/m², Vzz comes out as −1.47 (asymmetry 0.81) at Pa. That isn't given as a value, since the f shell may be partly filled, and this calculation can't be relied on for which of its orbitals are filled.", "Where the asymmetry is near 1, Vzz's sign and axis say little.", "The remaining notes are on the crystal's structure and ground state.", "The ground state's moments on protactinium are the spins alone, without the orbital moments that spin–orbit coupling brings. The real moments on protactinium, and their order, may be quite different, or they may vanish."]}, "run_times": {"this_property": ["r²SCAN+rVV10 single point with electric field gradients (12 atoms, 100 k-points, spin-polarised): 92 s on 16 vCPUs (AMD EPYC)."]}}